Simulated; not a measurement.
{"formula": "NaAcO2", "space_group": "I4_1/amd", "property": "effective masses", "method": {"name": "r²SCAN without spin–orbit coupling or phonons, as the bare bands' conductivity masses, averaged over each edge's carriers at 300 K", "program": "The DFT code and BoltzTraP2 26.3.1", "known_error": "In our tests against HSE06 with spin–orbit coupling, r²SCAN's mean masses were 8% off for the electrons of 12 semiconductors and 13% off for the holes of nine, which were mostly too light."}, "notes": ["A carrier's mass is the harmonic mean over directions.", "The distance to the next band is the least at one k-point, among the states within 0.1 eV of the edge.", "Spin–orbit coupling on its heavy atoms can change the masses markedly.", "The remaining notes are on the crystal's structure and ground state.", "The gap in r²SCAN is typically 20 to 30% too narrow, by our tests.", "With spin–orbit coupling a gap in r²SCAN is usually too narrow, so it needn't be nearer the real one than the gap without."], "caution": "The crystal's structure or ground state is in some doubt; see the notes after the results.", "structure": {"origin_choice": 2, "cell": {"a": 4.925, "c": 12.052}, "sites": [["Na", "4a", 0, 0.75, 0.125], ["Ac", "4b", 0, 0.25, 0.375], ["O", "8e", 0, 0.25, 0.1614]], "relaxed_in": "r²SCAN", "starting_structure": "a calculated one from the Alexandria database"}, "values": {"electron_mass_mₑ": 0.39, "electron_masses_by_direction_mₑ": {"in the ab plane": 0.44, "along c": 0.32}, "electron_density_of_states_mass_mₑ": 0.39, "effective_density_of_conduction_states_at_300_K_per_cm3": 6.1e+18, "conduction_bottom_at": "Γ", "distance_to_the_next_conduction_band_eV": 2.2, "hole_mass_mₑ": 1.2, "hole_masses_by_direction_mₑ": {"in the ab plane": 0.82, "along c": 8.3}, "hole_density_of_states_mass_mₑ": 4.6, "effective_density_of_valence_states_at_300_K_per_cm3": 2.5e+20, "valence_top_at": "Γ", "distance_to_the_next_valence_band_eV": 0.0}, "ground_state": {"method": "r²SCAN", "program": "dft", "energy_above_hull_meV_per_atom": 0, "magnetic_order": "none"}, "notes_on_the_results": {"notes": ["Two bands meet at the valence top, to within 5 meV.", "The remaining notes are on the crystal's structure and ground state.", "Learned potentials relaxed some other structures of this formula and put them higher, and DFT didn't calculate them, so one may still be lower."]}, "run_times": {"this_property": ["r²SCAN single point with band energies, 3 runs (8 atoms, 75 k-points): from 4 s (bands at 1 k-point) to 25 s (bands at 178 k-points) on 4 vCPUs (Intel Xeon), summing to 38 s.", "r²SCAN single point with band energies, 4 runs (8 atoms, 75 k-points): from 6 s (bands at 248 k-points) to 9 s (bands at 320 k-points) on 16 vCPUs, summing to 28 s.", "BoltzTraP2, band interpolation and Boltzmann transport (8 atoms, 5 bands, 708 irreducible k-points): 24 s on 4 vCPUs (Intel Xeon).", "Together these used 12 vCPU-minutes."]}}